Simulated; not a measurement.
{"formula": "MgMnF6", "space_group": "R-3", "property": "magnetic ground state among collinear orders", "method": {"name": "r²SCAN+U (U = 1.7 eV on Mn)", "program": "dft", "known_error": "On oxides and halides with a U in our tests, it told rightly whether a magnet has a net moment or is an antiferromagnet in 158 of 184, missed measured ordered moments by 0.3 μB on average, and gave an order to 10 of 11 that really have none. Its competing phases and elements may have used one too. Put on one zero, their energies agreed within 0.13 meV per atom in nine of ten, but about one magnetic run in fifty ended in another state."}, "notes": ["The moments are spins alone, and a site's is that within a sphere whose radius is about 0.4 of its atom's shortest bond.", "In our tests on five chlorides and bromides, the gap in r²SCAN with a U was up to 1.5 eV too narrow. We have tested no fluoride, whose gap may be several eV too narrow."], "caution": "Some of these results are doubtful; see the notes after them.", "structure": {"cell": {"a": 4.965, "c": 13.161}, "sites": [["Mg", "3a", 0, 0, 0], ["Mn", "3b", 0, 0, 0.5], ["F", "18f", 0.0182, 0.3919, 0.2462]], "relaxed_in": "r²SCAN+U (U = 1.7 eV on Mn)", "starting_structure": "a calculated one from the Materials Project"}, "values": {"magnetic_order": "ferromagnetic", "kind_of_order_is_decided_in_this_method": false, "net_moment_μB_per_formula_unit": 3.0, "magnetisation_T": 0.37, "site_moments_μB": {"Mn": 2.49}, "list_of_orders": [{"order": "parallel spins", "energy_meV_per_magnetic_atom": 0}, {"order": "spins opposed in 2/3 of the Mn–Mn pairs at 4.97 Å and 1/3 at 5.24 Å", "energy_meV_per_magnetic_atom": 0.3}, {"order": "spins opposed in 2/3 of the Mn–Mn pairs at 4.97 Å and 2/3 at 5.24 Å", "energy_meV_per_magnetic_atom": 0.4}, {"order": "spins opposed in none of the Mn–Mn pairs at 4.97 Å and all at 5.24 Å", "energy_meV_per_magnetic_atom": 0.5}]}, "ground_state": {"method": "r²SCAN+U", "program": "dft", "energy_above_hull_meV_per_atom": 0}, "notes_on_the_results": {"notes": ["By their coarse meshes of k-points, the list's energies can be several meV off.", "The lowest orders that were compared lie within 1 meV per magnetic atom of each other, so in this method the crystal would order only below about 10 K, if at all, unless other pairs of spins couple more strongly.", "The magnetic order is undecided, since the lowest states are too close to rank with confidence. One of them has opposed spins and no net moment, and the values are for another.", "This is the lowest state found from five collinear starts. The list's distances and energies, per Mn, are from rougher runs with fewer k-points, on the structure relaxed from parallel spins. With the full k-points, and relaxed only where that promised a gain, the best other state lies 0.3 meV per Mn higher. The gap depends on the order: in r²SCAN+U and on the same k-points, another state, with opposed spins and no net moment, has a gap that is 0.13 eV wider. In the rougher runs, an opposed order at +0.5 meV per Mn has a gap in r²SCAN+U that is 0.23 eV wider than parallel spins'. The list leaves out the state without moments, which lies at +3516."]}}